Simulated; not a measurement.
{"formula": "ZrAl2", "space_group": "P6_3/mmc", "property": "relaxed structure and ground state", "method": {"name": "RPBE", "program": "dft", "in_general": "The crystal is relaxed with density functional theory in a plane-wave PAW code, using RPBE, a GGA functional, with spin. DFT starts from a learned potential's guess (PET-MAD or PET-OMat) where that lies near the starting structure, and from the starting structure too where the guess goes far. A few collinear magnetic orders are tried wherever a moment survives, and the relaxation keeps the starting symmetry unless such an order lowers it. All this is at 0 K, for perfectly ordered crystals, without zero-point energy, spin–orbit coupling, a Hubbard U or long-range dispersion forces."}, "values": {"volume_Å3_per_atom": 18.09, "density_g_per_cm3": 4.44, "formation_energy_eV_per_atom": -0.533, "band_gap_eV": 0.0, "magnetic_order": "none"}, "structure": {"cell": {"a": 5.331, "c": 8.819}, "sites": [["Zr", "4f", "1/3", "2/3", 0.0647], ["Al", "2a", 0, 0, 0], ["Al", "6h", 0.8292, 0.6584, 0.25]], "relaxed_in": "RPBE", "starting_structure": "a calculated one from the Materials Project", "before_relaxation": {"space_group": "P6_3/mmc", "cell": {"a": 5.276, "c": 8.739}, "sites": [["Zr", "4f", "1/3", "2/3", 0.0651], ["Al", "2a", 0, 0, 0], ["Al", "6h", 0.8293, 0.6586, 0.25]]}}, "notes_on_the_results": {"notes": ["Relaxed ZrAl₂: space group P6_3/mmc, 12 atoms in the primitive cell, 18.09 Å³ per atom, 4.44 g/cm³", "Neighbours: Zr has 12 Al (9 at 3.13 and 3 at 3.16 Å) and 4 Zr (1 at 3.27 and 3 at 3.28 Å). Al1 has 6 Al at 2.71 Å and 6 Zr at 3.13 Å [icosahedron]. Al2 has 6 Al (2 at 2.60, 2 at 2.71 and 2 at 2.73 Å) and 6 Zr (4 at 3.13 and 2 at 3.16 Å) [icosahedron].", "Formation energy: −0.533 eV per atom, from hcp Zr (space group P6_3/mmc) and fcc Al (space group Fm-3m).", "Magnetism: no moments. No lower state came from starting with parallel spins.", "Band gap (RPBE): none, so it is a metal. The density of states at the Fermi level, averaged over about 0.1 eV, is 0.35 per eV per atom."]}, "run_times": {"this_calculation": ["RPBE single point, 5 runs (12 atoms): from 5 s (75 k-points, spin-polarised) to 9 s (196 k-points, spin-polarised, light settings) on 4 vCPUs, summing to 33 s.", "RPBE relaxation (12 atoms, 245 k-points, 5 steps): 12 s on 4 vCPUs (Intel Xeon).", "RPBE single point with band energies (12 atoms, 320 k-points, bands at 112 k-points): 15 s on 4 vCPUs (Intel Xeon).", "Together these used 4.0 vCPU-minutes."]}}